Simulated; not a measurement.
{"formula": "PrAuSb2", "space_group": "P4/nmm", "property": "surface energy and work function", "of": {"face": "(0 0 1)", "terminations": ["2 Sb, with Pr at 2.56 Å beneath it as cut", "Pr, with Sb at 0.89 Å beneath it as cut"]}, "method": {"name": "r²SCAN+rVV10 on a slab", "program": "our DFT code", "known_error": "In our r²SCAN tests, work functions were 0.2 eV too low on average and up to 0.7 (37 faces of 16 crystals), and five elements' mean surface energies within 21% of measurement; compounds' are untested."}, "notes": ["The surface stress is rough: in our test on one face of a metal, it went from 0.8 to 1.9 N/m with the mesh and the thickness.", "The cut breaks 20.6 Pr–Sb (3.37 Å) bonds per nm², for the two new faces together.", "The slab's two sides differ, so its energy and stress are their means, and any pair of numbers is in the order of the terminations.", "The slab is bare and stoichiometric. A learned potential (PET-OMat) chose its cut and starting positions, from which r²SCAN+rVV10 relaxed it, with its middle held. A reconstruction may have been missed, and no other thickness was tried.", "The values leave out spin–orbit coupling.", "The remaining notes are on the crystal's structure and ground state.", "Pr is calculated as trivalent, with its 4f electrons held in the core, so their moment and levels are left out. Its PAW file is pslibrary's, regenerated with an added f projector that was set by agreement with VASP.", "The ground state's values with spin–orbit coupling are our DFT code's without it, plus the changes that VASP finds in r²SCAN, since our DFT code can't add it with our PAW files that hold 4f electrons in the core."], "structure": {"origin_choice": 2, "cell": {"a": 4.403, "c": 10.494}, "sites": [["Pr", "2c", 0.25, 0.25, 0.2564], ["Au", "2a", 0.75, 0.25, 0], ["Sb", "2b", 0.75, 0.25, 0.5], ["Sb", "2c", 0.25, 0.25, 0.8286]], "relaxed_in": "r²SCAN+rVV10", "starting_structure": "a calculated one from the Materials Project", "slab": {"atoms": 16, "thickness_A": 21.0, "surface_cell": {"a": 4.4, "b": 4.4, "gamma": 90.0}}}, "values": {"mean_surface_energy_J_per_m2": 1.09, "work_function_eV": [5.3, 3.04], "mean_tensile_surface_stress_averaged_over_directions_N_per_m": -0.4, "outer_atoms_move_out_from_slab_middle_A": [{"Sb": 0.02}, {"Pr": -0.48}]}, "ground_state": {"method": "r²SCAN+rVV10", "program": "our DFT code", "energy_above_hull_meV_per_atom": 31, "magnetic_order_without_4f_moments": "none"}, "notes_on_the_results": {"notes": ["Another cut of this face gives 0.97 J/m²."]}, "run_times": {"this_property": ["The learned potential PET-OMat, first guess at the structure, which DFT may not use (8 atoms): 9 s on 4 vCPUs (AMD EPYC).", "The learned potential PET-OMat, screening and relaxations of candidate slabs, 3 runs (at most 112 atoms): from 22 s (1 face) to 3.6 min (12 faces) on 16 vCPUs (AMD EPYC), summing to 4.7 min.", "Our DFT code, r²SCAN+rVV10 relaxation in a fixed cell, 4 runs (cell with vacuum): from 23 s (16 atoms, 81 k-points, 5 steps) to 98 s (32 atoms, 18 k-points, 10 steps) on 16 vCPUs (AMD EPYC), summing to 4.1 min.", "Our DFT code, r²SCAN+rVV10 single point, 8 runs: from 9 s (8 atoms, 1,183 k-points) to 67 s (32 atoms, 91 k-points, cell with vacuum) on 16 vCPUs (AMD EPYC), summing to 4.4 min.", "Together these used 3.5 vCPU-hours.", "These runs were for 4 cuts of its faces together."]}}